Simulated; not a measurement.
{"formula": "CaAu4Bi4", "space_group": "I4/m", "property": "relaxed structure and formation energy", "method": {"name": "r²SCAN+rVV10", "program": "our DFT code"}, "notes": ["A learned potential took the relaxation's first steps, and DFT finished it. No distortion of lower symmetry was looked for, except any that an order of spins or orbitals brings, so the crystal may be unstable against one.", "The values with spin–orbit coupling rest on a further run, with no atom moved. All the others leave it out. In our tests on six compounds, our DFT code and VASP differed by 0.01 eV per atom on average in the coupling's effect on the formation energy.", "The hull is built from a list of measured and predicted phases of these elements, in the same method. Most of those were relaxed by a learned potential and then loosely by DFT, which in a few left the potential's cell as it was.", "In our tests the cohesive energies of 22 transition metals missed by 0.4 eV per atom on average, and a compound carries its elements' errors in proportion.", "Without spin–orbit coupling, which lowers free atoms of Tl, Pb, Bi and Po, the cohesive energy is too high.", "The states at the Fermi level are averaged over about 0.1 eV.", "The formation energy is relative to fcc Ca, fcc Au and rhombohedral Bi.", "Our list of phases has no other structure of this formula, so none was compared."], "values": {"formation_energy_eV_per_atom": -0.22, "energy_above_hull_meV_per_atom": 58, "cohesive_energy_eV_per_atom": 3.29, "band_gap_eV": 0.0, "states_at_fermi_level_per_eV_per_atom": 0.34, "unenhanced_sommerfeld_coefficient_mJ_per_K2_per_mol_of_atoms": 0.8, "density_g_per_cm3": 11.68, "volume_Å3_per_atom": 26.29, "magnetic_order": "none", "formation_energy_with_spin_orbit_eV_per_atom": -0.207, "band_gap_with_spin_orbit_eV": 0.0, "states_at_fermi_level_with_spin_orbit_per_eV_per_atom": 0.11, "dimensions_of_bonding": 3, "is_polar": false, "nearest_neighbours_Å": {"Au–Au": 2.82, "Au–Bi": 2.84, "Ca–Au": 3.15}, "neighbours": {"Ca": "8 Au at 3.15 Å and 4 Bi at 3.63 Å", "Au": "2 Au at 2.82 Å, 4 Bi (1 at 2.84, 1 at 2.85 and 2 at 2.93 Å) and 2 Ca at 3.15 Å", "Bi": "4 Au (1 at 2.84, 1 at 2.85 and 2 at 2.93 Å) and 1 Ca at 3.63 Å"}, "shortest_distances_of_other_pairs_Å": {"Bi–Bi": 3.72}, "lowest_mixture_of_other_formulas": [{"formula": "CaAu4Bi", "space_group": "F-43m", "share_of_atoms": 0.667, "formation_energy_eV_per_atom": -0.417, "structure_is_from": "the Materials Project"}, {"formula": "Bi", "share_of_atoms": 0.333}], "energy_above_that_mixture_meV_per_atom": 58}, "structure": {"cell": {"a": 9.851, "c": 4.876}, "sites": [["Ca", "2a", 0, 0, 0], ["Au", "8h", 0.3113, 0.4263, 0], ["Bi", "8h", 0.1396, 0.6594, 0]], "relaxed_in": "r²SCAN+rVV10", "before_relaxation": {"source": "a calculated one from the Alexandria database", "space_group": "I4/m", "cell": {"a": 10.12, "c": 4.863}, "sites": [["Ca", "2a", 0, 0, 0], ["Au", "8h", 0.3129, 0.4263, 0], ["Bi", "8h", 0.1436, 0.6582, 0]]}}, "notes_on_the_results": {"notes": ["No lower state came from starting with parallel spins.", "With spin–orbit coupling it has no gap, as the last band that the electrons could fill and the next overlap by at least 0.07 eV. Without it there is none, as they overlap by at least 0.43 eV. The two overlaps come from different k-points, so a change in them needn't all be the coupling's. With so many states at the Fermi level, that doesn't mean that it is near a gap."], "on_the_method": {"known_error": "On compounds with a large volume per atom in our tests, it missed measured formation enthalpies by 0.06 eV per atom and volumes by 1.7% on average. Its competing phases and elements may have used any of our builds. Put on one zero, their energies agreed within 0.13 meV per atom in nine of ten, but about one magnetic run in fifty ended in another state."}}, "run_times": {"relaxation_and_ground_state": ["The learned potential PET-MAD, first guess at the structure, which DFT may not use (9 atoms): 11 s on 4 vCPUs (Intel Xeon).", "Our DFT code, r²SCAN+rVV10 single point, 2 runs (9 atoms): 17 s (160 k-points, light settings) and 26 s (45 k-points, spin-polarised) on 4 vCPUs (Intel Xeon).", "Our DFT code, r²SCAN+rVV10 single point, 3 runs (9 atoms): from 6 s to 8 s (both of those: 160 k-points, spin-polarised, light settings) on 16 vCPUs, summing to 21 s.", "Our DFT code, r²SCAN+rVV10 relaxation, 2 runs (9 atoms): 11 s (160 k-points, 6 steps) and 12 s (375 k-points, 5 steps) on 16 vCPUs.", "Our DFT code, r²SCAN+rVV10 single point with band energies (9 atoms, 180 k-points, bands at 166 k-points): 12 s on 16 vCPUs (Intel Xeon).", "Our DFT code, r²SCAN+rVV10 single point with density of states (9 atoms, 81 k-points, 648-point k-mesh for the density of states): 12 s on 16 vCPUs (AMD EPYC).", "Our DFT code, r²SCAN+rVV10+SOC single point with density of states (9 atoms, 81 k-points, 648-point k-mesh for the density of states): 85 s on 16 vCPUs (AMD EPYC).", "Our DFT code, r²SCAN+rVV10+SOC single point with band energies, 2 runs (9 atoms, 81 k-points): 8 s (bands at 12 k-points) and 26 s (with a search for the band edges over many further k-points) on 16 vCPUs.", "Together these used 53 vCPU-minutes."]}}